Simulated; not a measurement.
{"formula": "ZrFe2", "space_group": "Fd-3m", "property": "the elastic constants, and the bulk, shear and Young's moduli", "method": {"name": "small strains, starting from the crystal as relaxed in r²SCAN", "program": "VASP 6.6.1", "run_in": "r²SCAN", "as_run": ["VASP strained the relaxed crystal, in r²SCAN."], "in_general": "The cell is strained slightly along each independent direction, its atoms are relaxed, and the elastic constants are read from the stresses, in the ground state's own method and magnetic order. The moduli are Hill's means for a dense polycrystal at 0 K. They say how a perfect crystal gives at first, and nothing of when it yields or breaks. Our DFT code, VASP or ABINIT gives the forces and stresses, and our own scripts fit the constants to them. Outside our DFT code they also relax the atoms, and they correct VASP's stress for its cutoff."}, "notes": ["VASP strained the relaxed crystal, in r²SCAN."], "values": {"bulk_modulus_in_GPa": 133, "shear_modulus_in_GPa": 86, "Young's_modulus_in_GPa": 212}, "structure": {"origin_choice": 2, "cell": {"a": 7.099}, "sites": [["Zr", "8a", 0.125, 0.125, 0.125], ["Fe", "16d", 0.5, 0.5, 0.5]], "relaxed_in": "r²SCAN", "starting_structure": "a measured one from the Crystallography Open Database"}, "notes_on_the_results": {"notes": ["Elastic constants in GPa (atoms relaxed under strains of about 2%): C₁₁ = 230, C₁₂ = 84.3, C₄₄ = 95.9.", "A polycrystal, by Hill's mean: bulk modulus 133 GPa, shear modulus 86.0 GPa, Young's modulus 212 GPa, Poisson's ratio 0.23."]}, "run_times": {"this_calculation": ["The learned potential PET-OMat, finite-difference Hessian to precondition DFT's relaxation, 3 runs (6 atoms): 1 to 12 s each on 4 vCPUs (AMD EPYC), summing to 25 s.", "VASP, r²SCAN relaxation in a fixed cell for the elastic constants, 2 runs (6 atoms, 14×14×14 k-mesh, spin-polarised, 3 steps): 43 to 44 min each on 32 vCPUs.", "VASP, r²SCAN relaxation in a fixed cell for the elastic constants (6 atoms, 14×14×14 k-mesh, spin-polarised, 1 step): 6.0 min on 16 vCPUs (AMD EPYC).", "Together these used 48 vCPU-hours."]}}